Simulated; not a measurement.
{"formula": "ScMgPtAu", "space_group": "F-43m", "property": "optical response and colour of a metal", "method": {"name": "r²SCAN", "program": "dft", "known_error": "In our tests on 21 metals, its reflectance near 633 nm missed the measured one by 4 percentage points in the median, but by 19 to 28 in copper, TiN and AuAl₂, and in an earlier test by 38 in VN."}, "notes": ["The spectrum is that of independent particles, without local fields or spin–orbit coupling. The free electrons' damping isn't calculated, but taken as 0.1 eV. The transitions between bands are smeared by 0.1 eV, and their lifetimes, which would smooth peaks and dips, are left out.", "A reflectance is a flat surface's at normal incidence, and the colour is that of its mirror reflection in daylight. They and ε are means over polarisations. The film is free-standing and has that mean ε, and the sunlight is AM1.5G. The sphere is far smaller than the wavelength, and a value for a range is a mean over photon energy. The dip is the lowest clear local minimum from 390 to 750 nm, and its place is only rough.", "r²SCAN puts the filled d bands of Au too high, so any transitions from them begin too low, in a true metal by some tenths of an eV.", "The lowest plasmon is taken as the first energy at which ε₁ rises through zero with an ε₂ under 2, or under 5 if that zero is sharp. The strongest peak of energy loss can lie far higher. Over 8 eV ε₁ often grazes zero, so the plasmon can be many eV wide, and another zero could have counted. Its energy hasn't been tested against measurement."], "values": {"unscreened_plasma_energy_of_free_electrons_eV": 7.1, "lowest_plasmon_eV": 11.66, "interband_onset_eV": null, "reflectance_percent": {"450 nm": 40, "550 nm": 51, "633 nm": 74, "650 nm": 78}, "permittivity_at_633_nm": {"ε1": -8.0, "ε2": 4.5}, "dip_in_reflectance": {"wavelength_nm": 390, "reflectance_percent": 31}, "interband_ε2": {"0.5 eV": 140, "0.75 eV": 31, "1 eV": 11, "1.25 eV": 5.3, "1.5 eV": 3.7, "2 eV": 4.1, "3 eV": 6.2, "5 eV": 6.3}, "plasmonic_quality_−ε1/ε2_at_633_nm": 1.8, "colour_CIELAB": {"L*": 79, "a*": 11, "b*": 16, "C*": 19}, "sunlight_absorbed_by_an_opaque_piece_percent": 26, "daylight_through_a_10_nm_film_percent": 54, "absorption_of_a_small_sphere_in_water_um2_per_um3": {"400 to 700 nm": 34, "700 to 1350 nm": 1.9}, "mean_interband_ε2_from_800_to_2500_nm": 26}, "structure": {"cell": {"a": 6.542}, "sites": [["Sc", "4a", 0, 0, 0], ["Mg", "4b", 0.5, 0.5, 0.5], ["Pt", "4c", 0.25, 0.25, 0.25], ["Au", "4d", 0.75, 0.75, 0.75]], "relaxed_in": "r²SCAN", "starting_structure": "a calculated one from the Open Quantum Materials Database"}, "ground_state": {"method": "r²SCAN", "program": "dft", "energy_above_hull_meV_per_atom": 22, "magnetic_order": "none"}, "notes_on_the_results": {"notes": ["The mean ε₁ first rises through zero at 2.99 eV, but with an ε₂ of 6.4 that is too damped to count as a plasmon. The lowest zero that is sharp, or has little loss, is the plasmon at 11.66 eV.", "Up to 8 eV, the mean ε₂ of the transitions between bands has local peaks of 158 at 0.4 eV, 8.9 at 3.5 eV, 11 at 5.5 eV and 5.2 at 7.3 eV. It is already over 1 at 0.3 eV, the lowest energy that is looked at, so no onset is given. A clear window, in which it stays under 1 just above the plasmon, is looked for only where the plasmon lies under 5 eV.", "Between 0.5 and 5 eV, a small sphere of it in water absorbs with its most prominent peak at 4.55 eV, where its cross-section for each volume is 61 μm² per μm³ and ε is −0.04 + 6.0i. The sphere's plasmon needs ε₁ near −3.5 and a small ε₂."]}, "run_times": {"this_property": ["r²SCAN single point with independent-particle optics (4 atoms, 1,024 k-points, 63 bands, k·p interpolation between the k-points): 21 s on 4 vCPUs (AMD EPYC)."]}}